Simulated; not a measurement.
{"formula": "Cd4TeSeS2", "space_group": "I-42m", "property": "electric field gradients and quadrupole couplings", "method": {"name": "r²SCAN+rVV10", "program": "dft", "known_error": "In our tests on 74 crystals, 83 quadrupole couplings of various elements lay typically 10% from the measured ones, and within 25% four times in five, though small ones can be far off."}, "notes": ["The gradients are for atoms at rest. Vzz is the tensor's principal value of largest size. A coupling is the size of eQVzz/h, for the isotope's tabulated quadrupole moment Q (Stone, IAEA, INDC(NDS)-0833, 2021).", "Spin–orbit coupling is left out, which can move the gradients at and beside Te. In our tests it moved some heavy elements' by next to nothing, and Bi's in Bi₂Se₃ by over half.", "The remaining notes are on the crystal's structure and ground state.", "Without spin–orbit coupling, a narrow gap in r²SCAN+rVV10 of a compound of Sb, Te, Hg or Tl can be too wide as well as too narrow.", "With spin–orbit coupling a gap in r²SCAN+rVV10 is usually too narrow, so it needn't be nearer the real one than the gap without."], "caution": "Some of these results are doubtful; see the notes after them.", "structure": {"cell": {"a": 6.09, "c": 12.104}, "sites": [["Cd", "8i", 0.2392, 0.2392, 0.3644], ["Te", "2a", 0, 0, 0], ["Se", "2b", 0, 0, 0.5], ["S", "4d", 0, 0.5, 0.25]], "relaxed_in": "r²SCAN+rVV10", "starting_structure": "a calculated one from the Alexandria database"}, "values": {"sites": {"Cd": {"Vzz_1e21_V_per_m2": 1.58, "asymmetry": 0.81}, "Te": {"Vzz_1e21_V_per_m2": 4.7, "asymmetry": 0.0}, "Se": {"Vzz_1e21_V_per_m2": 7.36, "asymmetry": 0.0}, "S": {"Vzz_1e21_V_per_m2": -2.56, "asymmetry": 0.0, "Vzz_axis": "along c", "isotope": "33S", "quadrupole_coupling_size_MHz": 4.29, "highest_NQR_line_MHz": 2.15}}}, "ground_state": {"method": "r²SCAN+rVV10", "program": "dft", "energy_above_hull_meV_per_atom": 24, "magnetic_order": "none"}, "notes_on_the_results": {"notes": ["By Löwdin's projections, S's p orbital along the axis of Vzz holds 1.77 electrons, and the two across it 1.73 each on average. These counts move charge from anions to cations, so they compare only between sites with like neighbours, and to about 0.03 electron. In our tests an imbalance of under 0.2 electron followed the gradient poorly.", "Where the asymmetry is near 1, Vzz's sign and axis say little."]}, "run_times": {"this_property": ["r²SCAN+rVV10 single point with electric field gradients (8 atoms, 200 k-points): 17 s on 4 vCPUs (AMD EPYC).", "r²SCAN+rVV10 single point (8 atoms, 200 k-points): 15 s on 4 vCPUs (AMD EPYC).", "Together these used 2.1 vCPU-minutes."]}}